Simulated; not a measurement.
{"formula": "Cu2HgSiTe2S2", "space_group": "C2", "property": "point defect", "of": {"defect": "Te vacancy"}, "method": {"name": "r²SCAN supercell at one k-point, searched from several starting structures in PBEsol, corrected for its size, and set against HSE06's band edges", "program": "VASP 6.6.1, with our DFT code for the band edges and the permittivity, and pydefect 0.10.1 for the correction", "known_error": "Seven anion vacancies' levels were 0.6 eV from measured ones on average; formation energies were 0.5 eV off for Schottky and Frenkel pairs, nearly all in halides, and a like calculation of neutral oxygen vacancies was 0.8 eV off."}, "notes": ["Charges from +2 to −2 were calculated, in a supercell of 48 atoms whose images lie 10.8 Å apart. There, at one mean-value k-point, away from Γ, VASP relaxed 14 defect structures with PBEsol, and then, with r²SCAN, the best at each charge that the defect held. A relaxation stops, often at its first step in the second functional, once it is predicted to gain under 4 meV more in the first or 8 meV in the second, and that gain is counted. One that runs out of steps may have up to 50 meV left. The size correction (after Kumagai and Oba) uses a static permittivity of 12.1 to 15.4 by axis, from our DFT code's perturbation theory with r²SCAN. That functional gives this crystal a direct gap of only 0.39 eV, so the permittivity is a rough one, from a coarse k-mesh that avoids the points of high symmetry.", "The remaining notes are on the crystal's structure and ground state.", "r²SCAN puts Cu's and Ag's filled d levels too high, so such a compound's gap is typically 0.6 to 1.1 eV too narrow, and can close."], "caution": "Some of these results are doubtful; see the notes after them.", "structure": {"cell": {"a": 12.314, "b": 5.816, "c": 5.8, "beta": 116.01}, "sites": [["Cu", "4c", 0.2499, 0, 0.3033], ["Hg", "2a", 0, 0.5007, 0], ["Si", "2b", 0, 0.0482, 0.5], ["Te", "4c", 0.1412, 0.7927, 0.861], ["S", "4c", 0.1261, 0.2376, 0.4032]], "relaxed_in": "r²SCAN", "starting_structure": "a calculated one from the Open Quantum Materials Database"}, "values": {"host_band_gap_eV": 1.01, "stable_charges": [0, -1], "transition_levels": [{"charges": "0/-1", "above_valence_band_eV": 0.83, "below_conduction_band_eV": 0.18}], "formation_energy_with_fermi_level_at_valence_band_top_eV": {"+2": 1.39, "0": 1.04, "-1": 1.87, "-2": 3.04}, "formation_energy_with_fermi_level_in_mid_gap_eV": 1.04, "growth_for_these_energies": {"favours_the_defect": "most", "chemical_potentials_from_elements_at_0_K_eV": {"Te": -0.18}, "in_equilibrium_with": ["the phases into which the crystal would decompose, in its place", "solid Cu₄Si from our own calculations", "solid SiS₂ from the Materials Project", "solid Cu₅Si₂S₇ (structure by analogy)", "solid Cu₃SiTe₄ from Alexandria"]}, "unpaired_electrons": {"0": 0, "-1": 1}, "capture_of_a_carrier": {"charge_before": -1, "captures": "hole", "zero_phonon_line_eV": 0.83, "relaxation_energy_eV": 0.17, "mean_phonon_energy_meV": 20, "huang_rhys_factor": null, "classical_barrier_to_nonradiative_capture_eV": 0.63, "emission_peak_if_radiative_eV": 0.66, "emission_width_at_300_K_eV": 0.23}}, "ground_state": {"method": "r²SCAN", "program": "our DFT code", "energy_above_hull_meV_per_atom": 76, "magnetic_order": "none"}, "notes_on_the_results": {"notes": ["Aligned by the mean electrostatic potential, HSE06's valence-band top lies 0.51 eV below r²SCAN's, and its conduction-band bottom 0.12 eV above r²SCAN's, whose gap is 0.39 eV with the supercell's settings. These values leave out spin–orbit coupling, which narrows the ground state's gap by 0.04 eV. Unless it is said below, a deep level stays put while those edges move, so its depth changes by that edge's shift.", "No positive state was found to be stable in the gap (though the crossing (+2/0) lies only 0.18 eV inside the valence band).", "At a charge of 0, one Hg atom nearby moves 2.2 Å towards the site, and then has 1 Si at 2.55 Å, 1 Cu at 2.80 Å and 1 Te at 2.99 Å. At a charge of −1, with one unpaired electron and 39% of the atoms' spin on one Si and one Hg, one Hg atom nearby moves 2.6 Å, into the empty site, and then has 1 Si at 2.67 Å and 2 Cu at 2.72 to 2.86 Å.", "At a charge of +2 it or the atoms near it can rearrange, but the best such structure that was found misses being stable by 0.35 eV where it comes nearest: its nearest Si (at first 2.53 Å away) moves about 0.6 Å outwards, its 2 nearest Cu (at first 2.60 Å away) move about 0.5 Å outwards, and its nearest Hg (at first 2.79 Å away) moves about 0.45 Å outwards.", "These energies put the crystal 76 meV per atom above its competing phases of other formulas, so it is taken as level with them, which narrows the chemical potentials' range or fixes them.", "At a charge of −1 the defect can capture a hole from the valence-band top, which frees 0.83 eV. The atoms then move, by 14.4 amu^½ Å in mass-weighted distance, and give 0.17 eV to phonons, so the emission peaks at 0.66 eV. Of that relaxation, 0.05 eV is the correction for the cell's size, mostly for the ions' polarisation beyond it. The motion and its forces are only those within the cell. By the forces that set off that motion, the phonons' mean energy is 20 meV, and so the Huang–Rhys factor is 8.6. That makes the band 0.14 eV wide at half its height in the cold, and 0.23 eV at 300 K. The two states' parabolas cross 0.63 eV up, which is the classical barrier to capture without light. Any error in HSE06's gap passes into these energies. Stiff modes rule the phonons' mean energy, and far softer ones the atoms' motion, so that Huang–Rhys factor can't be trusted. In our tests in GaN, this method's emission peaks were 0.15 to 0.9 eV too low.", "No growth is in equilibrium with so unstable a crystal. Its own atoms' chemical potentials are on average 0.08 eV higher than those that are used, and one element's may be many times that, which would shift the formation energies, but not the levels.", "At a charge of −1 it has in effect become Hg on Te's site beside a vacancy of Hg. No barrier to that change was calculated, so a plain vacancy may persist, with other levels. Only the nearest neighbours are listed, so longer bonds may be left out."]}, "run_times": {"this_property": ["Our DFT code, r²SCAN single point (8 atoms, 48 k-points): 9 s on 4 vCPUs (AMD EPYC).", "Our DFT code, HSE06 single point with band energies (8 atoms, 75 k-points, bands at 2 k-points): 3.2 min on 16 vCPUs (Intel Xeon).", "Our DFT code, r²SCAN single point with band energies (8 atoms, 5×5×5 k-mesh, bands at 4 k-points): 17 s on 4 vCPUs (AMD EPYC).", "Our DFT code, r²SCAN DFPT permittivity and Born charges with their ground state (8 atoms, 50 k-points): 2.5 min on 16 vCPUs (AMD EPYC).", "Our DFT code, r²SCAN DFPT Γ-point phonons with their ground state (8 atoms, 50 k-points): 13 min on 16 vCPUs (Intel Xeon).", "pydefect, finite-size charge corrections, 15 runs: 2 to 3 s each on 4 vCPUs (AMD EPYC), summing to 36 s.", "Its runs, timed or not, include those on the perfect crystal, and any on an element, but not those behind its hull of competing phases."]}}